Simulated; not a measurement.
{"formula": "Li2In2SiS6", "space_group": "Cc", "property": "second-order optical susceptibility", "method": {"name": "r²SCAN perturbation theory to third order, for the electrons at low frequency with the ions held", "program": "The DFT code, with our own scripts for the figures over directions", "known_error": "In our tests on 17 crystals with gaps over 1.5 eV in r²SCAN, a main entry was typically 15% from the one measured with infrared light and at worst 3 times it, in NaNO₂, and small entries were far rougher."}, "notes": ["The response has local fields but no excitons, and keeps r²SCAN's own gap, which is about 2.6 eV on its k-mesh, though a mesh can miss the band edges.", "d is half of χ⁽²⁾, in Voigt's notation with x along a, y along b and z normal to both. Symmetry, and Kleinman's at low frequency, gives the entries that aren't listed, and all change sign in the inverted crystal.", "A powder's d is Kurtz and Perry's root mean square over orientations, which ignores phase matching. The largest d is a size, without its sign.", "The remaining notes are on the crystal's structure and ground state.", "The gap in r²SCAN is typically 20 to 30% too narrow, by our tests."], "values": {"powder_d_pm_per_V": 4.64, "largest_d_with_pump_and_harmonic_polarised_alike_pm_per_V": 8.82, "light_polarised_for_that_d": "at θ = 16° from z and φ = 0° from x", "d_pm_per_V": {"d33": -6.88, "d11": 6.08, "d13": -4.39, "d31": 2.37, "d32": 2.14, "d12": -1.29}, "refractive_indices_for_light_polarised": {"along b": 2.086, "at θ = 54° from z and φ = 0° from x": 2.164, "at θ = 36° from z and φ = 180° from x": 2.237}, "miller_ratio_pm_per_V": 0.093}, "structure": {"cell": {"a": 12.17, "b": 7.077, "c": 12.15, "beta": 110.04}, "sites": [["Li", "4a", 0, 0.101, 0], ["Li", "4a", 0.2082, 0.2937, 0.6599], ["In", "4a", 0.0218, 0.4022, 0.3093], ["In", "4a", 0.344, 0.0694, 0.0046], ["Si", "4a", 0.2741, 0.2322, 0.2483], ["S", "4a", 0.0159, 0.2545, 0.4916], ["S", "4a", 0.2007, 0.2563, 0.0638], ["S", "4a", 0.2065, 0.0142, 0.7998], ["S", "4a", 0.2259, 0.4768, 0.3226], ["S", "4a", 0.3953, 0.2293, 0.6189], ["S", "4a", 0.4587, 0.2428, 0.3046]], "relaxed_in": "r²SCAN", "starting_structure": "a measured one from the Crystallography Open Database"}, "ground_state": {"method": "r²SCAN", "program": "dft", "energy_above_hull_meV_per_atom": 0, "magnetic_order": "none"}, "notes_on_the_results": {"notes": ["Miller's ratio is the powder's d over the cube of the mean linear susceptibility. The run bounds its own numerical error at 0.01 pm/V in an entry of d."]}, "run_times": {"this_property": ["r²SCAN DFPT Raman tensors and χ⁽²⁾ with their ground state (22 atoms, 32 k-points, further k-points of its own for the field's response): 4.1 min on 16 vCPUs (AMD EPYC)."]}}